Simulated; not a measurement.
{"formula": "Ba2AlO3F", "space_group": "P4/nmm", "property": "spin–orbit splittings at the band edges", "method": {"name": "r²SCAN with spin–orbit coupling", "program": "dft", "known_error": "In our tests on 11 semiconductors with no atom heavier than tellurium, r²SCAN's split-off energies were typically 5% under the measured ones (in Carrier and Wei, arXiv:cond-mat/0403409), while its gaps are usually too narrow, and its spin splittings have had only one test against measurement (Sakano et al., arXiv:1205.3005)."}, "notes": ["The bands, and so the gap, were made self-consistent with spin–orbit coupling, with no atom moved.", "The crystal has an inversion, which with time reversal keeps every level twofold, so no band's spins are split.", "Coordinates of k are in the reciprocal axes of the conventional cell.", "The remaining notes are on the crystal's structure and ground state.", "The gap in r²SCAN is typically 20 to 30% too narrow, by our tests."], "structure": {"origin_choice": 2, "cell": {"a": 3.856, "c": 14.213}, "sites": [["Ba", "2c", 0.25, 0.25, 0.102], ["Ba", "2c", 0.25, 0.25, 0.3767], ["Al", "2c", 0.25, 0.25, 0.776], ["O", "2c", 0.25, 0.25, 0.9032], ["O", "4f", 0.75, 0.25, 0.248], ["F", "2c", 0.25, 0.25, 0.5742]], "relaxed_in": "r²SCAN", "starting_structure": "a calculated one from the Open Quantum Materials Database"}, "values": {"r²SCAN_gap_without_the_coupling_eV": 3.4, "r²SCAN_gap_with_the_coupling_eV": 3.41, "valence_top_at": "near k = (0.5, 0.5, 0.08)", "conduction_bottom_at": "Γ", "valence_spin_splitting_meV": 0, "valence_spin_splitting_coefficient_α_eV_Å": 0, "conduction_spin_splitting_meV": 0, "conduction_spin_splitting_coefficient_α_eV_Å": 0}, "ground_state": {"method": "r²SCAN", "program": "dft", "energy_above_hull_meV_per_atom": 88, "magnetic_order": "none"}, "notes_on_the_results": {"notes": ["Without the coupling, neither edge is a threefold level that lies clear of the other bands, so no split-off energy is given."]}, "run_times": {"this_property": ["r²SCAN+SOC single point with band energies (14 atoms, 50 k-points, with a search for the band edges over many further k-points): 14 s on 16 vCPUs (AMD EPYC)."]}}